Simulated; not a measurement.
{"formula": "TlCu4S3", "space_group": "P4/mmm", "property": "electric field gradients and quadrupole couplings", "method": {"name": "r²SCAN", "program": "dft", "known_error": "In our tests on 74 crystals, 83 quadrupole couplings of various elements lay typically 10% from the measured ones, and within 25% four times in five, though small ones can be far off."}, "notes": ["The gradients are for atoms at rest. Vzz is the tensor's principal value of largest size. A coupling is the size of eQVzz/h, for the isotope's tabulated quadrupole moment Q (Stone, IAEA, INDC(NDS)-0833, 2021). A site's number counts its element's sites in the structure's order.", "Spin–orbit coupling is left out, which can move the gradients at and beside Tl. In our tests it moved some heavy elements' by next to nothing, and Bi's in Bi₂Se₃ by over half.", "We haven't compared a gradient at Tl with measurement, so the known error doesn't cover it."], "caution": "Some of these results are doubtful; see the notes after them.", "values": {"sites": {"Tl": {"Vzz_1e21_V_per_m2": 0.8, "asymmetry": 0.0}, "Cu": {"Vzz_1e21_V_per_m2": -3.75, "asymmetry": 0.21, "Vzz_axis": "at right angles to c", "isotope": "63Cu", "quadrupole_coupling_size_MHz": 19.9, "highest_NQR_line_MHz": 10.0}, "S1": {"Vzz_1e21_V_per_m2": -1.08, "asymmetry": 0.0, "isotope": "33S", "quadrupole_coupling_size_MHz": 1.81, "highest_NQR_line_MHz": 0.906}, "S2": {"Vzz_1e21_V_per_m2": -0.78, "asymmetry": 0.0, "isotope": "33S", "quadrupole_coupling_size_MHz": 1.3, "highest_NQR_line_MHz": 0.652}}}, "structure": {"cell": {"a": 3.857, "c": 9.411}, "sites": [["Tl", "1a", 0, 0, 0], ["Cu", "4i", 0, 0.5, 0.3421], ["S", "1b", 0, 0, 0.5], ["S", "2h", 0.5, 0.5, 0.2107]], "relaxed_in": "r²SCAN", "starting_structure": "a calculated one from the Materials Project"}, "ground_state": {"method": "r²SCAN", "program": "dft", "energy_above_hull_meV_per_atom": 6, "magnetic_order": "none"}, "notes_on_the_results": {"notes": ["By Löwdin's projections, Cu's d orbitals hold 9.76 electrons, and dxy + dx²−y² − (dxz + dyz)/2 − dz² is +0.01, with z along the axis of Vzz. These counts move charge from anions to cations, so they compare only between sites with like neighbours, and to about 0.03 electron. A positive imbalance makes Vzz more positive, but uneven p orbitals, which aren't counted, often outweigh it.", "At Tl, S1 and S2, a coarser mesh of k-points may change the gradient by up to a quarter, or by 0.04 × 10²¹ V/m² where it is small."]}, "run_times": {"this_property": ["r²SCAN single point with electric field gradients (8 atoms, 2,700 k-points): 13 s on 16 vCPUs (AMD EPYC).", "r²SCAN single point with electric field gradients (8 atoms, 1,352 k-points): 35 s on 4 vCPUs (AMD EPYC).", "r²SCAN single point (8 atoms, 648 k-points): 15 s on 4 vCPUs (AMD EPYC).", "Together these used 6.8 vCPU-minutes."]}}